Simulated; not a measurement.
{"formula": "Rb4NpO5", "space_group": "I4", "property": "Bader charges", "method": {"name": "r²SCAN+U (U = 1 eV on Np), with Bader's analysis of the density", "program": "our DFT code", "known_error": "In our tests on over 100 crystals, our DFT code's and VASP's mean charges of an element differed by 0.01 e in the median, and by about 0.3 e at most, in perchlorates, where our DFT code's match a calculation with all the electrons."}, "notes": ["Sites are numbered by element in the order of the structure's list, and are given only where an element's atoms differ by 0.05 e or more.", "A Bader charge is not an oxidation state: in a salt it's usually smaller, and in an alloy it also counts how the atoms share the space.", "Our own script averages the atoms' charges, and gives any maximum of the density on a bond between two like atoms of a non-metal or metalloid to those atoms.", "The values leave out spin–orbit coupling.", "The remaining notes are on the crystal's structure and ground state.", "The ground state's moments on neptunium are the spins alone, without the orbital moments that spin–orbit coupling brings. The real moments on neptunium, and their order, may be quite different, or they may vanish.", "With spin–orbit coupling a gap in r²SCAN+U is usually too narrow, so it needn't be nearer the real one than the gap without.", "r²SCAN+U can choose the wrong magnetic order, or give one to a crystal that really has none."], "structure": {"cell": {"a": 8.69, "c": 5.479}, "sites": [["Rb", "8c", 0.098, 0.3, 0], ["Np", "2a", 0, 0, 0.4813], ["O", "2a", 0, 0, 0.096], ["O", "8c", 0.0731, 0.218, 0.499]], "relaxed_in": "r²SCAN+U (U = 1 eV on Np)", "starting_structure": "a calculated one from the Alexandria database"}, "values": {"mean_charges_e": {"Rb": 0.83, "Np": 2.7, "O": -1.21}, "charges_of_unlike_sites_e": {"O1": -1.29, "O2": -1.19}, "mean_basin_volumes_Å3": {"Rb": 26.2, "Np": 16.2, "O": 17.2}}, "ground_state": {"method": "r²SCAN+U", "program": "our DFT code", "energy_above_hull_meV_per_atom": 8, "magnetic_order": "antiferromagnetic"}, "run_times": {"this_property": ["Our DFT code, r²SCAN+U single point with Bader charges (20 atoms, 128 k-points, spin-polarised): 1.8 min on 16 vCPUs (AMD EPYC)."]}}